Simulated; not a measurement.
{"formula": "Ag2GeO2F2", "space_group": "C2/m", "property": "relaxed structure and formation energy", "method": {"name": "r²SCAN", "program": "dft", "known_error": "On oxides and halides in our tests, it missed measured formation enthalpies by 0.07 eV per atom and volumes by 1% on average. Its competing phases and elements may have used any of our builds. Put on one zero, their energies agreed within 0.13 meV per atom in nine of ten, but about one magnetic run in fifty ended in another state."}, "notes": ["A learned potential took the relaxation's first steps, and DFT finished it. No distortion of lower symmetry was looked for, except any that an order of spins or orbitals brings, so the crystal may be unstable against one.", "The hull is built from a list of measured and predicted phases of these elements, in the same method. Most of those were relaxed by a learned potential and then loosely by DFT, which in a few left the potential's cell as it was.", "In our tests the cohesive energies of 22 transition metals missed by 0.4 eV per atom on average, and a compound carries its elements' errors in proportion.", "The formation energy is relative to fcc Ag, diamond Ge, O₂ molecules and F₂ molecules.", "Our list of phases has no other structure of this formula, so none was compared.", "r²SCAN puts Cu's and Ag's filled d levels too high, so such a compound's gap is typically 0.8 to 1.5 eV too narrow, and can close."], "values": {"formation_energy_eV_per_atom": -1.416, "energy_above_hull_meV_per_atom": 32, "cohesive_energy_eV_per_atom": 3.85, "band_gap_eV": 1.01, "gap_is_direct": false, "least_direct_gap_eV": 1.26, "density_g_per_cm3": 7.0, "volume_Å3_per_atom": 12.15, "magnetic_order": "none", "dimensions_of_bonding": 3, "is_polar": false, "nearest_neighbours_Å": {"Ge–F": 1.88, "Ge–O": 1.88, "Ag–F": 2.29}, "neighbours": {"Ag": "3 F (1 at 2.29 and 2 at 2.66 Å), 3 O (2 at 2.48 and 1 at 2.55 Å) and 3 Ag (2 at 2.80 and 1 at 3.01 Å) [1 more F at 3.07 Å]", "Ge": "2 F at 1.88 Å and 4 O at 1.88 Å [GeF₂O₄ octahedron, angles 84 to 96°]", "O": "2 Ge at 1.88 Å (96° apart) and 3 Ag (2 at 2.48 and 1 at 2.55 Å)", "F": "1 Ge at 1.88 Å and 3 Ag (1 at 2.29 and 2 at 2.66 Å)"}, "shortest_distances_of_other_pairs_Å": {"Ge–Ge": 2.8, "Ag–Ge": 3.16}, "lowest_mixture_of_other_formulas": [{"formula": "Ag5F4", "space_group": "C2/m", "share_of_atoms": 0.367, "formation_energy_eV_per_atom": -1.064, "structure_is_from": "our own calculations"}, {"formula": "GeO2", "space_group": "P4_2/mnm", "share_of_atoms": 0.367, "formation_energy_eV_per_atom": -1.818, "structure_is_from": "the Materials Project"}, {"formula": "Ag2GeF6", "space_group": "P2_1/c", "share_of_atoms": 0.184, "formation_energy_eV_per_atom": -2.054, "structure_is_from": "Alexandria"}, {"formula": "AgO", "space_group": "P2_1/c", "share_of_atoms": 0.082, "formation_energy_eV_per_atom": -0.156, "structure_is_from": "the Materials Project"}], "energy_above_that_mixture_meV_per_atom": 32}, "structure": {"cell": {"a": 10.661, "b": 2.803, "c": 6.484, "beta": 118.59}, "sites": [["Ag", "4i", 0.1542, 0, 0.6872], ["Ge", "2a", 0, 0, 0], ["O", "4i", 0.3996, 0, 0.0495], ["F", "4i", 0.1359, 0, 0.3203]], "relaxed_in": "r²SCAN", "before_relaxation": {"source": "a calculated one from the Alexandria database", "space_group": "C2/m", "cell": {"a": 10.89, "b": 2.854, "c": 6.59, "beta": 118.19}, "sites": [["Ag", "4i", 0.1573, 0, 0.6926], ["Ge", "2a", 0, 0, 0], ["O", "4i", 0.3976, 0, 0.0439], ["F", "4i", 0.131, 0, 0.3216]]}}, "notes_on_the_results": {"notes": ["Through its 3 O and 3 F, Ag shares edges with 6 Ag and 3 Ge, and corners with 3 Ge. Through its 4 O and 2 F, Ge shares edges with 6 Ag and 2 Ge, and corners with 6 Ag.", "No lower state came from starting with parallel or opposed spins.", "The band gap is indirect, from a point near k = (0.03, 0.18, 0.37) to Γ. The least direct gap lies at Γ. Here k is in the reciprocal axes of the conventional cell."]}, "run_times": {"relaxation_and_ground_state": ["The learned potential PET-MAD, first guess at the structure, which DFT may not use (7 atoms): 13 s on 4 vCPUs (AMD EPYC).", "r²SCAN single point, 4 runs (7 atoms): from 6 s (81 k-points, light settings) to 14 s (432 k-points) on 4 vCPUs (AMD EPYC), summing to 36 s.", "r²SCAN relaxation (7 atoms, 200 k-points, 6 steps): 13 s on 4 vCPUs (AMD EPYC).", "r²SCAN single point with band energies, 2 runs (7 atoms, 108 k-points): 6 s (bands at 20 k-points) and 10 s (bands at 219 k-points) on 4 vCPUs (AMD EPYC).", "Together these used 5.2 vCPU-minutes."]}}